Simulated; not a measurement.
{"formula": "TaV2Ru", "space_group": "F-43m", "property": "plasma frequency and Fermi velocity", "method": {"name": "r²SCAN", "program": "The DFT code and BoltzTraP2 26.3.1", "known_error": "In our tests on 28 metals, its plasma frequencies missed the measured ones by 13% in the median and were mostly too high, most of all in the magnets Fe and FeSn, at 1.7 and 2.6 times the measured."}, "notes": ["BoltzTraP2 interpolated the bands from 286 irreducible k-points. The sums over the Fermi surface are at 300 K, without spin–orbit coupling. The plasma frequency is Drude's, unscreened. All electrons are taken to have one mean free path λ, which isn't calculated. Correlations that make electrons heavier are left out.", "These are the figures of the magnetic order that is given, and can change much with that order.", "The remaining notes are on the crystal's structure and ground state.", "r²SCAN can give a metal moments that are too large, or that the real one lacks, and can choose the wrong order."], "structure": {"cell": {"a": 6.152}, "sites": [["Ta", "4a", 0, 0, 0], ["V", "4b", 0.5, 0.5, 0.5], ["V", "4c", 0.25, 0.25, 0.25], ["Ru", "4d", 0.75, 0.75, 0.75]], "relaxed_in": "r²SCAN", "starting_structure": "a calculated one from the Open Quantum Materials Database"}, "values": {"plasma_frequency_eV": 4.92, "rms_fermi_velocity_1e5_m_per_s": 5.02, "resistivity_times_mean_free_path_1e-16_ohm_m2": 10.9, "spin_polarisation_of_current_percent": -46}, "ground_state": {"method": "r²SCAN", "program": "dft", "energy_above_hull_meV_per_atom": 64, "magnetic_order": "ferrimagnetic"}, "notes_on_the_results": {"notes": ["The mean plasma frequency is 2.56 eV for the majority spin and 4.21 eV for the minority spin, which add in squares. In these sums the two spins have 0.11 and 0.43 states per eV and atom, with root-mean-square velocities of 5.76 and 4.81 × 10⁵ m/s. With one relaxation time, the current's spin polarisation is 46%, in favour of the minority spin."]}, "run_times": {"this_property": ["r²SCAN single point with band energies, 5 runs (4 atoms, 15×15×15 k-mesh, spin-polarised): from 17 s (bands at 56 k-points) to 42 s (bands at 320 k-points) on 4 vCPUs (AMD EPYC), summing to 2.4 min.", "BoltzTraP2, band interpolation and Boltzmann transport, 3 runs (4 atoms): from 19 s (10 bands, 120 irreducible k-points) to 21 s (10 bands, 286 irreducible k-points) on 4 vCPUs (AMD EPYC), summing to 60 s.", "Together these used 13 vCPU-minutes."]}}